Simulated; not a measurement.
{"formula": "Pu2C3", "space_group": "I-43d", "property": "surface energy and work function", "of": {"face": "(1 0 0)", "termination": "half a plane of C, with Pu2C at 0.41 Å beneath it as cut"}, "method": {"name": "r²SCAN on a slab", "program": "dft", "known_error": "In our r²SCAN tests on four faces of Fe and Ni, work functions were 0.25 to 1.0 eV too low, and Fe's mean surface energy matched measurement; other magnets' are untested."}, "notes": ["The slab was started in the crystal's magnetic order, and no other was tried at the face.", "Its f electrons can settle in other orbitals than the crystal's, which isn't checked directly. In our tests that moved a metal's surface energy by about 0.1 J/m², and made an oxide's far too high.", "The surface stress is rough: in our test on one face of a metal, it went from 0.8 to 1.9 N/m with the mesh and the thickness.", "The moments are sizes, for each element's outermost atoms, however deep those lie. Each is within a sphere whose radius is about 0.4 of its atom's shortest bond, so a change in that bond at the face changes the value by that alone.", "The cut leaves half of one plane on each side, and a face that ends in a whole plane can have very different values.", "The cut breaks 34.9 Pu–C (2.54 to 2.84 Å) and 11.6 Pu–Pu (3.39 to 3.59 Å) bonds per nm², for the two new faces together.", "The slab is bare and stoichiometric. A learned potential (PET-OMat) chose its cut and starting positions, from which r²SCAN relaxed it, with its middle held. A reconstruction may have been missed, and no other thickness was tried.", "The values leave out spin–orbit coupling.", "The remaining notes are on the crystal's structure and ground state.", "A partly filled 5f shell has several states in r²SCAN, and a calculation can end in one that is up to 0.1 eV per atom above the lowest, with another gap and another ranking of the magnetic orders. In our tests, r²SCAN's volumes for metals with moments on plutonium ran from 6% too small to 10% too large.", "The ground state's moments on plutonium are the spins alone, without the orbital moments that spin–orbit coupling brings. The real moments on plutonium, and their order, may be quite different, and in many such metals they vanish.", "DFT can miss strong correlation in the 5f bands of plutonium, so the real states at the Fermi level may be quite different.", "r²SCAN can give a metal moments that are too large, or that the real one lacks, and can choose the wrong order."], "caution": "Some of these results are doubtful; see the notes after them.", "structure": {"cell": {"a": 8.29}, "sites": [["Pu", "16c", 0.0519, 0.0519, 0.0519], ["C", "24d", 0.2937, 0, 0.25]], "relaxed_in": "r²SCAN", "starting_structure": "a measured one from the Crystallography Open Database", "slab": {"atoms": 60, "thickness_A": 12.4, "surface_cell": {"a": 8.29, "b": 8.29, "gamma": 90.0}}}, "values": {"surface_energy_J_per_m2": 1.47, "work_function_eV": 2.71, "tensile_surface_stress_averaged_over_directions_N_per_m": -0.4, "outer_atoms_move_out_from_slab_middle_A": {"C": {"least": -0.2, "greatest": 0.1}}, "moment_within_spheres_of_topmost_atoms_μB": {"Pu": 4.49}, "their_moment_within_spheres_in_the_crystal_μB": {"Pu": 4.39}}, "ground_state": {"method": "r²SCAN", "program": "dft", "energy_above_hull_meV_per_atom": 0, "magnetic_order": "antiferromagnetic"}, "notes_on_the_results": {"notes": ["Relaxing moves C atoms by up to 1.5 Å, so the values are of a face that has rearranged, and may no longer end as it was cut.", "Another cut of this face gives 1.48 J/m², as the mean of its two sides.", "The remaining notes are on the crystal's structure and ground state.", "Its volume ends 6% larger than in the measured structure from which it began, which is beyond the usual error."]}, "run_times": {"this_property": ["The learned potential PET-OMat, first guess at the structure, which DFT may not use (20 atoms): 16 s on 4 vCPUs (AMD EPYC).", "The learned potential PET-OMat, screening and relaxations of candidate slabs, 4 runs: from 2.4 min (at most 96 atoms, 1 face) to 7.6 min (at most 96 atoms, 4 faces) on 16 vCPUs (AMD EPYC), summing to 18 min.", "r²SCAN relaxation in a fixed cell, with its SCF unconverged, 3 runs (spin-polarised, cell with vacuum): from 25 min (40 atoms, 36 k-points) to 3.2 h (80 atoms, 18 k-points) on 16 vCPUs (AMD EPYC), summing to 5.2 h.", "r²SCAN relaxation in a fixed cell, with its SCF unconverged, 4 runs (80 atoms, 24 k-points, spin-polarised, cell with vacuum): 45 to 91 min each on 32 vCPUs, summing to 4.4 h.", "r²SCAN relaxation in a fixed cell, unfinished (40 atoms, 36 k-points, spin-polarised, cell with vacuum): 5.0 h on 32 vCPUs (AMD EPYC).", "r²SCAN relaxation in a fixed cell, out of memory, 3 runs (80 atoms, spin-polarised, cell with vacuum): from 3 s (18 k-points) to 3 s (24 k-points) on 32 vCPUs (AMD EPYC), summing to 9 s.", "r²SCAN relaxation in a fixed cell, 2 runs (60 atoms, 25 k-points, spin-polarised, cell with vacuum): 89 min (6 steps) and 3.2 h (11 steps) on 16 vCPUs (AMD EPYC).", "r²SCAN single point, 2 runs (60 atoms, 49 k-points, spin-polarised, cell with vacuum): 43 to 84 min each on 32 vCPUs.", "r²SCAN single point (20 atoms, 784 k-points, spin-polarised): 18 min on 16 vCPUs (AMD EPYC).", "r²SCAN single point, with its SCF unconverged (60 atoms, 49 k-points, spin-polarised, cell with vacuum): 67 min on 16 vCPUs (AMD EPYC).", "Together these used 553 vCPU-hours.", "These runs were for 6 cuts of its faces together."]}}